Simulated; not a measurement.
{"formula": "Y4SbSe3", "space_group": "Cmmm", "property": "electric field gradients and quadrupole couplings", "method": {"name": "r²SCAN+rVV10", "program": "dft", "known_error": "In our tests on 74 crystals, 83 quadrupole couplings of various elements lay typically 10% from the measured ones, and within 25% four times in five, though small ones can be far off."}, "notes": ["The gradients are for atoms at rest. Vzz is the tensor's principal value of largest size. A coupling is the size of eQVzz/h, for the isotope's tabulated quadrupole moment Q (Stone, IAEA, INDC(NDS)-0833, 2021). A site's number counts its element's sites in the structure's order.", "Spin–orbit coupling is left out, which can move the gradients at and beside Sb. In our tests it moved some heavy elements' by next to nothing, and Bi's in Bi₂Se₃ by over half."], "caution": "Some of these results are doubtful; see the notes after them.", "structure": {"cell": {"a": 8.295, "b": 11.709, "c": 4.135}, "sites": [["Y", "4g", 0.2376, 0, 0], ["Y", "4j", 0, 0.2436, 0.5], ["Sb", "2c", 0.5, 0, 0.5], ["Se", "2d", 0, 0, 0.5], ["Se", "4e", 0.25, 0.25, 0]], "relaxed_in": "r²SCAN+rVV10", "starting_structure": "a calculated one from the Alexandria database"}, "values": {"sites": {"Y1": {"Vzz_1e21_V_per_m2": 3.32, "asymmetry": 0.01}, "Y2": {"Vzz_1e21_V_per_m2": -3.5, "asymmetry": 0.11}, "Sb": {"Vzz_1e21_V_per_m2": 0.8, "asymmetry": 0.86, "Vzz_axis": "along a", "isotope": "121Sb", "quadrupole_coupling_size_MHz": 10.5, "highest_NQR_line_MHz": 2.84}, "Se1": {"Vzz_1e21_V_per_m2": -1.65, "asymmetry": 0.31}, "Se2": {"Vzz_1e21_V_per_m2": -2.53, "asymmetry": 0.59}}}, "ground_state": {"method": "r²SCAN+rVV10", "program": "dft", "energy_above_hull_meV_per_atom": 8, "magnetic_order": "none"}, "notes_on_the_results": {"notes": ["At Sb, a coarser mesh of k-points changes the gradient by 14%.", "By Löwdin's projections, Sb's p orbital along the axis of Vzz holds 1.34 electrons, and the two across it 1.34 each on average. These counts move charge from anions to cations, so they compare only between sites with like neighbours, and to about 0.03 electron. In our tests an imbalance of under 0.2 electron followed the gradient poorly.", "At Y1, Y2, Se1 and Se2, a coarser mesh of k-points may change the gradient by up to a quarter, or by 0.04 × 10²¹ V/m² where it is small.", "Where the asymmetry is near 1, Vzz's sign and axis say little.", "The remaining notes are on the crystal's structure and ground state.", "An estimate puts this formula's other structure higher. It rests on a stored DFT result in the DFT code's r²SCAN, shifted by a fit to the scale of the DFT code's r²SCAN+rVV10. Only the shift depends on a structure that a learned potential relaxed."]}, "run_times": {"this_property": ["r²SCAN+rVV10 single point with electric field gradients, 2 runs (8 atoms): 16 s (960 k-points) and 24 s (2,000 k-points) on 16 vCPUs (AMD EPYC).", "r²SCAN+rVV10 single point (8 atoms, 432 k-points): 32 s on 4 vCPUs (AMD EPYC).", "Together these used 13 vCPU-minutes."]}}